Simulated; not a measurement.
{"formula": "YAlTe3", "space_group": "Ama2", "property": "orbital make-up of the electronic states", "method": {"name": "r²SCAN+rVV10, with Löwdin's projections of the states", "program": "our DFT code", "known_error": "In our tests on 61 crystals, our DFT code and VASP agreed within 0.05 eV on a centre and 1 point on a share nine times in ten, but another choice of orbitals often changes a share by 10 to 60% of itself, and typically moves a centre by 0.1 eV, or by 0.3 for an early metal's d and 0.7 for a metal's p."}, "notes": ["Our DFT code projects the states on free atoms' orbitals, made orthogonal by Löwdin's method, and our own script averages over energy, so counts and shares are approximate.", "A shell's centre is the mean energy of the middle 80% of its filled states, over all its element's atoms, and its marks are the means around their 10% and 90% points. Its count includes its share of the bonds, so a formally empty shell has one too.", "Energies are from the valence-band top, and states are counted down to −17 eV. A shell may have gaps between its marks, so its centre is a mean and needn't be a level. Weight in a distant band can pull a mark far out, and the centre too.", "The shares of the highest filled and the lowest empty state are means over any states that are degenerate with them. Those within 0.3 eV can differ, since a flatter band nearby can outweigh that state.", "The rest of the states lies in shells that aren't named, such as most elements' outer s, or in no orbital, as between the atoms. Most metals' empty p shells aren't projected on, so their neighbours' counts and shares take in part of that weight.", "The d shell of Y is wide enough to take in part of the neighbours' states, so its weight in the filled states can be too high.", "These states are calculated without spin–orbit coupling, which would split Te 5p.", "The remaining notes are on the crystal's structure and ground state.", "The gap in r²SCAN+rVV10 is typically 20 to 30% too narrow, by our tests.", "With spin–orbit coupling a gap in r²SCAN+rVV10 is usually too narrow, so it needn't be nearer the real one than the gap without."], "structure": {"cell": {"a": 4.271, "b": 23.837, "c": 7.096}, "sites": [["Y", "4b", 0.25, 0.1685, 0], ["Al", "4b", 0.25, 0.3772, 0.0767], ["Te", "4b", 0.25, 0.0705, 0.7181], ["Te", "4b", 0.25, 0.2771, 0.24], ["Te", "4b", 0.25, 0.393, 0.7169]], "relaxed_in": "r²SCAN+rVV10", "starting_structure": "a calculated one from the Alexandria database"}, "values": {"filled_shells": {"Y 4d": {"electrons_per_atom": 1.8, "centre_eV": null, "lower_mark_eV": null, "upper_mark_eV": -1.0}, "Al 3p": {"electrons_per_atom": 1.8, "centre_eV": null, "lower_mark_eV": null, "upper_mark_eV": -1.7}, "Te 5s": {"electrons_per_atom": 1.7, "centre_eV": -10.67, "lower_mark_eV": -11.3, "upper_mark_eV": -8.0}, "Te 5p": {"electrons_per_atom": 4.5, "centre_eV": -2.03, "lower_mark_eV": -4.0, "upper_mark_eV": -0.8}}, "shares_within_0.3_eV_of_the_valence_band_top_percent": {"Te 5p": 93, "Y 4d": 4, "the rest": 2}, "shares_within_0.3_eV_of_the_conduction_band_bottom_percent": {"Y 4d": 59, "Te 5p": 10, "Al 3p": 6, "Te 5s": 3, "the rest": 22}, "shares_of_the_highest_filled_state_percent": {"Te 5p": 97, "Y 4d": 1, "the rest": 2}, "shares_of_the_lowest_empty_state_percent": {"Y 4d": 51, "Te 5p": 11, "Al 3p": 4, "Te 5s": 3, "the rest": 30}}, "ground_state": {"method": "r²SCAN+rVV10", "program": "our DFT code", "energy_above_hull_meV_per_atom": 38, "magnetic_order": "none"}, "notes_on_the_results": {"notes": ["Part of Y 4d lies far down, among the s bands, which pull its lower mark down to −9.1 eV, and can pull its centre too, which comes out at −2.66 eV, so neither is given as a value.", "Part of Al 3p lies far down, among the s bands, which pull its lower mark down to −10.7 eV, and can pull its centre too, which comes out at −4.77 eV, so neither is given as a value."]}, "run_times": {"this_property": ["Our DFT code, r²SCAN+rVV10 single point with density of states (10 atoms, 96 k-points, 832-point k-mesh for the density of states): 52 s on 16 vCPUs (AMD EPYC)."]}}